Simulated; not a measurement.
{"formula": "Sr2PdPt4Ge3", "space_group": "P-4m2", "property": "plasma frequency and Fermi velocity", "method": {"name": "r²SCAN", "program": "The DFT code and BoltzTraP2 26.3.1", "known_error": "In our tests on 28 metals, its plasma frequencies missed the measured ones by 13% in the median and were mostly too high, most of all in the magnets Fe and FeSn, at 1.7 and 2.6 times the measured."}, "notes": ["BoltzTraP2 interpolated the bands from 115 irreducible k-points. The sums over the Fermi surface are at 300 K, without spin–orbit coupling. The plasma frequency is Drude's, unscreened. All electrons are taken to have one mean free path λ, which isn't calculated. Correlations that make electrons heavier are left out."], "structure": {"cell": {"a": 4.351, "c": 10.413}, "sites": [["Sr", "2g", 0, 0.5, 0.2437], ["Pd", "1a", 0, 0, 0], ["Pt", "1c", 0.5, 0.5, 0.5], ["Pt", "1d", 0, 0, 0.5], ["Pt", "2g", 0, 0.5, 0.8574], ["Ge", "1b", 0.5, 0.5, 0], ["Ge", "2g", 0, 0.5, 0.6241]], "relaxed_in": "r²SCAN", "starting_structure": "a calculated one from the Alexandria database"}, "values": {"plasma_frequency_eV": 4.2, "rms_fermi_velocity_1e5_m_per_s": 5.15, "resistivity_times_mean_free_path_1e-16_ohm_m2": 14.8, "lowest_plasma_frequency_eV": 3.01, "highest_plasma_frequency_eV": 4.68, "resistivity_times_mean_free_path_along_best_axis_1e-16_ohm_m2": 12.1, "resistivity_times_mean_free_path_along_worst_axis_1e-16_ohm_m2": 26.6}, "ground_state": {"method": "r²SCAN", "program": "dft", "energy_above_hull_meV_per_atom": 53, "magnetic_order": "none"}, "notes_on_the_results": {"notes": ["The plasma frequency is 4.68 eV in the ab plane and 3.01 along c, with a root mean square of 4.20. On their own k-mesh, these sums have 0.50 states per eV and atom at the Fermi level.", "The resistivity times λ is 12.1 × 10⁻¹⁶ Ω m² in the ab plane and 26.6 along c, with a harmonic mean of 14.8."]}, "run_times": {"this_property": ["r²SCAN single point with band energies (10 atoms, 256 k-points, bands at 50 k-points): 38 s on 4 vCPUs (AMD EPYC).", "r²SCAN single point with band energies, 2 runs (10 atoms, 256 k-points): 16 s (bands at 115 k-points) and 36 s (bands at 320 k-points) on 16 vCPUs (AMD EPYC).", "BoltzTraP2, band interpolation and Boltzmann transport, 2 runs (10 atoms, 8 bands): 4 s (50 irreducible k-points) and 4 s (115 irreducible k-points) on 4 vCPUs (AMD EPYC).", "Together these used 17 vCPU-minutes."]}}